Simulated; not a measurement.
{"formula": "Zr8Co3Au", "space_group": "C222", "property": "electric field gradients and quadrupole couplings", "method": {"name": "r²SCAN", "program": "dft", "known_error": "These runs use the DFT code's usual PAW data, as the ground state did."}, "notes": ["The gradients are for atoms at rest. Vzz is the tensor's principal value of largest size. A coupling is the size of eQVzz/h, for the isotope's tabulated quadrupole moment Q (Stone, IAEA, INDC(NDS)-0833, 2021). A site's number counts its element's sites in the structure's order.", "Spin–orbit coupling is left out, which can move the gradients at and beside Au. In our tests it moved some heavy elements' by next to nothing, and Bi's in Bi₂Se₃ by over half.", "The gradients are those of the magnetic state, whose order, uneven filling of the orbitals or slight distortion can give a site a gradient or an asymmetry that the structure's symmetry forbids. Where it makes a site's atoms differ, the largest is given. An NQR line leaves out the hyperfine field of that order, which would split it.", "The remaining notes are on the crystal's structure and ground state.", "r²SCAN puts the magnetic metals Cr, Fe and Co too low in energy beside many of their compounds, so one that has been made can seem unstable, most of all where that element is among its competing phases.", "r²SCAN can give a metal moments that are too large, or that the real one lacks, and can choose the wrong order."], "caution": "Some of these results are doubtful; see the notes after them.", "structure": {"cell": {"a": 5.492, "b": 9.151, "c": 9.171}, "sites": [["Zr", "4k", 0.25, 0.25, 0.591], ["Zr", "4k", 0.25, 0.25, 0.9214], ["Zr", "8l", 0.2445, 0.4188, 0.2353], ["Co", "2a", 0, 0, 0], ["Co", "2b", 0, 0.5, 0], ["Co", "2c", 0.5, 0, 0.5], ["Au", "2d", 0, 0, 0.5]], "relaxed_in": "r²SCAN", "starting_structure": "a calculated one, made by putting other elements into a structure from the Materials Project or the Crystallography Open Database and relaxing it with the learned potential PET-OMat"}, "values": {"sites": {"Zr1": {"Vzz_1e21_V_per_m2": 7.48, "asymmetry": 0.45, "isotope": "91Zr", "quadrupole_coupling_size_MHz": 31.8, "highest_NQR_line_MHz": 9.21}, "Zr2": {"Vzz_1e21_V_per_m2": 10.0, "asymmetry": 0.76, "isotope": "91Zr", "quadrupole_coupling_size_MHz": 42.6, "highest_NQR_line_MHz": 11.7}, "Zr3": {"Vzz_1e21_V_per_m2": 7.73, "asymmetry": 0.87, "isotope": "91Zr", "quadrupole_coupling_size_MHz": 32.9, "highest_NQR_line_MHz": 8.88}, "Co1": {"Vzz_1e21_V_per_m2": 2.41, "asymmetry": 0.96, "isotope": "59Co", "quadrupole_coupling_size_MHz": 24.5, "highest_NQR_line_MHz": 4.73}, "Co2": {"Vzz_1e21_V_per_m2": -2.67, "asymmetry": 0.88, "isotope": "59Co", "quadrupole_coupling_size_MHz": 27.1, "highest_NQR_line_MHz": 5.32}, "Co3": {"Vzz_1e21_V_per_m2": -2.38, "asymmetry": 0.79, "isotope": "59Co", "quadrupole_coupling_size_MHz": 24.1, "highest_NQR_line_MHz": 4.83}, "Au": {"Vzz_1e21_V_per_m2": -8.02, "asymmetry": 0.98, "isotope": "197Au", "quadrupole_coupling_size_MHz": 106, "highest_NQR_line_MHz": 61.0}}}, "ground_state": {"method": "r²SCAN", "program": "dft", "energy_above_hull_meV_per_atom": 74, "magnetic_order": "ferrimagnetic", "kind_of_order_is_decided_in_this_method": false}, "notes_on_the_results": {"notes": ["By Löwdin's projections in the DFT code, Au's d orbitals hold 9.44 electrons, and dxy + dx²−y² − (dxz + dyz)/2 − dz² is 0.00, with z along the axis of Vzz. These counts move charge from anions to cations, so they compare only between sites with like neighbours, and to about 0.03 electron. A positive imbalance makes Vzz more positive, but uneven p orbitals, which aren't counted, often outweigh it.", "The gradient at Au is less sure than the known error says. Those of linear gold(I) were 11 to 38% too small, and those of square-planar gold(III) up to 1.9 mm/s off, most of all where the measured one is near zero.", "At Zr1, Zr2, Zr3, Co1, Co2 and Co3, a coarser mesh of k-points may change the gradient by up to a quarter, or by 0.04 × 10²¹ V/m² where it is small.", "Where the asymmetry is near 1, Vzz's sign and axis say little.", "The remaining notes are on the crystal's structure and ground state.", "The magnetic order is undecided, since the lowest states are too close to rank with confidence."]}, "run_times": {"this_property": ["r²SCAN single point with electric field gradients (12 atoms, 864 k-points, spin-polarised): 3.5 min on 16 vCPUs (Intel Xeon).", "r²SCAN single point with electric field gradients on a coarser k-mesh as a check (12 atoms, 384 k-points, spin-polarised): 9.9 min on 4 vCPUs (Intel Xeon).", "r²SCAN single point (12 atoms, 384 k-points, spin-polarised): 2.8 min on 16 vCPUs (AMD EPYC).", "Together these used 2.3 vCPU-hours."]}}